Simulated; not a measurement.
{"formula": "LiOH·H2O", "space_group": "C2/m", "property": "orbital make-up of the electronic states", "method": {"name": "r²SCAN+rVV10, with Löwdin's projections of the states", "program": "our DFT code", "known_error": "In our tests on 61 crystals, our DFT code and VASP agreed within 0.05 eV on a centre and 1 point on a share nine times in ten, but another choice of orbitals often changes a share by 10 to 60% of itself, and typically moves a centre by 0.1 eV, or by 0.3 for an early metal's d and 0.7 for a metal's p."}, "notes": ["Our DFT code projects the states on free atoms' orbitals, made orthogonal by Löwdin's method, and our own script averages over energy, so counts and shares are approximate.", "A shell's centre is the mean energy of the middle 80% of its filled states, over all its element's atoms, and its marks are the means around their 10% and 90% points. Its count includes its share of the bonds, so a formally empty shell has one too.", "What a shell has below the lowest energy that is counted, as in the 2s bands of N, O and F, is left out, so its count can be short.", "Energies are from the valence-band top, and states are counted down to −12 eV. A shell may have gaps between its marks, so its centre is a mean and needn't be a level. Weight in a distant band can pull a mark far out, and the centre too.", "The shares of the highest filled and the lowest empty state are means over any states that are degenerate with them. Those within 0.3 eV can differ, since a flatter band nearby can outweigh that state.", "The remaining notes are on the crystal's structure and ground state.", "The gap in r²SCAN+rVV10 is typically 20 to 30% too narrow, by our tests."], "caution": "Some of these results are doubtful; see the notes after them.", "values": {"filled_shells": {"O 2p": {"electrons_per_atom": 5.1, "centre_eV": -2.45, "lower_mark_eV": -6.3, "upper_mark_eV": -0.3}, "H 1s": {"electrons_per_atom": 0.4, "centre_eV": -5.65, "lower_mark_eV": -6.8, "upper_mark_eV": -3.4}}, "shares_within_0.3_eV_of_the_valence_band_top_percent": {"O 2p": 98, "the rest": 1}, "shares_within_0.3_eV_of_the_conduction_band_bottom_percent": {"H 1s": 21, "O 2p": 4, "the rest": 75}, "shares_of_the_highest_filled_state_percent": {"O 2p": 99, "the rest": 1}, "shares_of_the_lowest_empty_state_percent": {"H 1s": 20, "O 2p": 2, "the rest": 77}}, "structure": {"cell": {"a": 7.25, "b": 8.207, "c": 3.127, "beta": 109.19}, "sites": [["Li", "4g", 0, 0.1524, 0], ["O", "4h", 0, 0.2935, 0.5], ["O", "4i", 0.2158, 0, 0.0976], ["H", "4i", 0.2395, 0, 0.8108], ["H", "8j", 0.1127, 0.3687, 0.6457]], "relaxed_in": "r²SCAN+rVV10", "starting_structure": "a calculated one from the Materials Project"}, "ground_state": {"method": "r²SCAN+rVV10", "program": "our DFT code", "energy_above_hull_meV_per_atom": 0, "magnetic_order": "none"}, "notes_on_the_results": {"notes": ["The rest of the states lies in shells that aren't named, such as most elements' outer s, or in no orbital, as between the atoms. At the conduction-band bottom it is so large that the named shells are a poor description. Most metals' empty p shells aren't projected on, so their neighbours' counts and shares take in part of that weight.", "The remaining notes are on the crystal's structure and ground state.", "Learned potentials relaxed some other structures of this formula and put them higher, and DFT didn't calculate them, so one may still be lower."]}, "run_times": {"this_property": ["Our DFT code, r²SCAN+rVV10 single point with density of states (12 atoms, 225 k-points, 2,299-point k-mesh for the density of states): 10 s on 16 vCPUs (AMD EPYC)."]}}